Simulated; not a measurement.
{"formula": "PuPd", "space_group": "Pnma", "property": "surface energy and work function", "of": {"face": "(1 0 0)", "termination": "Pd, with Pu at 0.98 Å beneath it as cut"}, "method": {"name": "r²SCAN on a slab", "program": "dft", "known_error": "In our r²SCAN tests on four faces of Fe and Ni, work functions were 0.25 to 1.0 eV too low, and Fe's mean surface energy matched measurement; other magnets' are untested."}, "notes": ["The slab was started in the crystal's magnetic order, and no other was tried at the face.", "Its f electrons can settle in other orbitals than the crystal's, which isn't checked directly. In our tests that moved a metal's surface energy by about 0.1 J/m², and made an oxide's far too high.", "The surface stress is rough: in our test on one face of a metal, it went from 0.8 to 1.9 N/m with the mesh and the thickness.", "The moments are sizes, for each element's outermost atoms, however deep those lie. Each is within a sphere whose radius is about 0.4 of its atom's shortest bond, so a change in that bond at the face changes the value by that alone.", "The cut breaks 23.3 Pu–Pd (3.01 to 3.13 Å) and 7.8 Pd–Pd (2.89 Å) bonds per nm², for the two new faces together.", "The slab is bare and stoichiometric. A learned potential (PET-OMat) chose its cut and starting positions, from which r²SCAN relaxed it. A reconstruction may have been missed, and no other thickness was tried.", "The values leave out spin–orbit coupling.", "The remaining notes are on the crystal's structure and ground state.", "A real form can lie above another if it is made at high pressure or temperature. DFT can also misrank two forms, as r²SCAN puts rutile above anatase, and hcp Co above bcc.", "A partly filled 5f shell has several states in r²SCAN, and a calculation can end in one that is up to 0.1 eV per atom above the lowest, with another gap and another ranking of the magnetic orders. In our tests, r²SCAN's volumes for metals with moments on plutonium ran from 6% too small to 10% too large.", "The ground state's moments on plutonium are the spins alone, without the orbital moments that spin–orbit coupling brings. The real moments on plutonium, and their order, may be quite different, and in many such metals they vanish.", "DFT can miss strong correlation in the 5f bands of plutonium, so the real states at the Fermi level may be quite different.", "r²SCAN can give a metal moments that are too large, or that the real one lacks, and can choose the wrong order."], "caution": "Some of these results are doubtful; see the notes after them.", "structure": {"cell": {"a": 7.253, "b": 4.487, "c": 5.749}, "sites": [["Pu", "4c", 0.1797, 0.25, 0.1447], ["Pd", "4c", 0.044, 0.25, 0.6486]], "relaxed_in": "r²SCAN", "starting_structure": "a measured one from the Crystallography Open Database", "slab": {"atoms": 16, "thickness_A": 14.5, "surface_cell": {"a": 4.49, "b": 5.75, "gamma": 90.0}}}, "values": {"surface_energy_J_per_m2": 1.22, "work_function_eV": 3.64, "tensile_surface_stress_averaged_over_directions_N_per_m": 0.4, "outer_atoms_move_out_from_slab_middle_A": {"Pd": -0.34}, "moment_within_spheres_of_topmost_atoms_μB": {"Pu": 5.11}, "their_moment_within_spheres_in_the_crystal_μB": {"Pu": 5.02}}, "ground_state": {"method": "r²SCAN", "program": "dft", "energy_above_hull_meV_per_atom": 12, "magnetic_order": "ferromagnetic", "kind_of_order_is_decided_in_this_method": false}, "notes_on_the_results": {"notes": ["The final run leaves forces of up to 0.21 eV/Å, so the slab isn't fully relaxed.", "The final run lies 0.08 J/m² above the end of the relaxation, so it may be in another state of its spins or orbitals, in which the atoms weren't relaxed.", "Another cut of this face, which the learned potential puts about as low or lower, wasn't calculated to the end or failed a check.", "The remaining notes are on the crystal's structure and ground state.", "The crystal lies 12 meV per atom above another structure of this formula, one built by analogy with a form of SmPd, in space group Cmcm.", "The magnetic order is undecided, since the lowest states are too close to rank with confidence."]}, "run_times": {"this_property": ["The learned potential PET-OMat, first guess at the structure, which DFT may not use (8 atoms): 11 s on 4 vCPUs (AMD EPYC).", "The learned potential PET-OMat, screening and relaxations of candidate slabs, 3 runs (at most 96 atoms): from 48 s (1 face) to 2.7 min (13 faces) on 16 vCPUs (AMD EPYC), summing to 4.3 min.", "r²SCAN relaxation in a fixed cell, with its SCF unconverged, 4 runs (spin-polarised, cell with vacuum): from 5.0 min (16 atoms, 45 k-points) to 21 min (32 atoms, 28 k-points) on 16 vCPUs (AMD EPYC), summing to 41 min.", "r²SCAN relaxation in a fixed cell, unfinished (32 atoms, 28 k-points, spin-polarised, cell with vacuum): 5.0 h on 32 vCPUs (AMD EPYC).", "r²SCAN relaxation in a fixed cell, 2 runs (16 atoms, spin-polarised, cell with vacuum): 65 min (45 k-points, 5 steps) and 1.9 h (63 k-points, 4 steps) on 16 vCPUs (AMD EPYC).", "r²SCAN relaxation in a fixed cell (16 atoms, 63 k-points, spin-polarised, cell with vacuum, 5 steps): 23 min on 32 vCPUs (AMD EPYC).", "r²SCAN single point, 5 runs (spin-polarised): from 8.7 min to 45 min (both of those: 16 atoms, 130 k-points, cell with vacuum) on 32 vCPUs, summing to 94 min.", "r²SCAN single point, with its SCF unconverged, 4 runs (spin-polarised): from 5.4 min (8 atoms, 1,170 k-points) to 9.8 min (16 atoms, 104 k-points, cell with vacuum) on 16 vCPUs (AMD EPYC), summing to 31 min.", "Together these used 290 vCPU-hours.", "These runs were for 4 cuts of its faces together."]}}